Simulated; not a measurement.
{"formula": "MgSiS3", "space_group": "P2_1/m", "property": "Bader charges", "method": {"name": "r²SCAN+rVV10, with Bader's analysis of the density", "program": "our DFT code", "known_error": "In our tests on over 100 crystals, our DFT code's and VASP's mean charges of an element differed by 0.01 e in the median, and by about 0.3 e at most, in perchlorates, where our DFT code's match a calculation with all the electrons."}, "notes": ["Sites are numbered by element in the order of the structure's list, and are given only where an element's atoms differ by 0.05 e or more.", "A Bader charge is not an oxidation state: in a salt it's usually smaller, and in an alloy it also counts how the atoms share the space.", "Our own script averages the atoms' charges, and gives any maximum of the density on a bond between two like atoms of a non-metal or metalloid to those atoms.", "The remaining notes are on the crystal's structure and ground state.", "The gap in r²SCAN+rVV10 is typically 20 to 30% too narrow, by our tests."], "values": {"mean_charges_e": {"Mg": 1.7, "Si": 2.66, "S": -1.45}, "charges_of_unlike_sites_e": {"S1": -1.53, "S2": -1.48, "S3": -1.34}, "mean_basin_volumes_Å3": {"Mg": 5.7, "Si": 6.1, "S": 31.7}}, "structure": {"cell": {"a": 5.985, "b": 3.513, "c": 10.283, "beta": 96.76}, "sites": [["Mg", "2e", 0.0999, 0.25, 0.1653], ["Si", "2e", 0.3228, 0.25, 0.7377], ["S", "2e", 0.1961, 0.25, 0.9208], ["S", "2e", 0.6623, 0.25, 0.7193], ["S", "2e", 0.8382, 0.25, 0.3661]], "relaxed_in": "r²SCAN+rVV10", "starting_structure": "a calculated one from the Alexandria database"}, "ground_state": {"method": "r²SCAN+rVV10", "program": "our DFT code", "energy_above_hull_meV_per_atom": 106, "magnetic_order": "none"}, "run_times": {"this_property": ["Our DFT code, r²SCAN+rVV10 single point with Bader charges (10 atoms, 180 k-points): 19 s on 4 vCPUs (AMD EPYC)."]}}